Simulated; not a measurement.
{"formula": "Zr2Ti5Ni2Al", "space_group": "P4/mbm", "property": "optical response and colour of a metal", "method": {"name": "r²SCAN", "program": "dft", "known_error": "In our tests on 21 metals, its reflectance near 633 nm missed the measured one by 4 percentage points in the median, but by 19 to 28 in copper, TiN and AuAl₂, and in an earlier test by 38 in VN."}, "notes": ["The spectrum is that of independent particles, without local fields or spin–orbit coupling. The free electrons' damping isn't calculated, but taken as 0.1 eV. The transitions between bands are smeared by 0.1 eV, and their lifetimes, which would smooth peaks and dips, are left out.", "A reflectance is a flat surface's at normal incidence, and the colour is that of its mirror reflection in daylight. They and ε are means over polarisations. The film is free-standing and has that mean ε, and the sunlight is AM1.5G. The sphere is far smaller than the wavelength, and a value for a range is a mean over photon energy. The dip is the lowest clear local minimum from 390 to 750 nm, and its place is only rough.", "The lowest plasmon is taken as the first energy at which ε₁ rises through zero with an ε₂ under 2, or under 5 if that zero is sharp. The strongest peak of energy loss can lie far higher. Over 8 eV ε₁ often grazes zero, so the plasmon can be many eV wide, and another zero could have counted. Its energy hasn't been tested against measurement."], "values": {"unscreened_plasma_energy_of_free_electrons_eV": 2.91, "least_unscreened_plasma_energy_over_polarisations_eV": 1.6, "polarisation_of_plasmon_and_onset": "along c", "lowest_plasmon_eV": 15.94, "interband_onset_eV": null, "reflectance_percent": {"450 nm": 54, "550 nm": 58, "633 nm": 59, "650 nm": 59}, "permittivity_at_633_nm": {"ε1": -1.1, "ε2": 26}, "dip_in_reflectance": {"wavelength_nm": 410, "reflectance_percent": 50}, "interband_ε2": {"0.5 eV": 64, "0.75 eV": 55, "1 eV": 42, "1.25 eV": 35, "1.5 eV": 30, "2 eV": 26, "3 eV": 15, "5 eV": 7.0}, "plasmonic_quality_−ε1/ε2_at_633_nm": 0.04, "colour_CIELAB": {"L*": 81, "a*": 0, "b*": 4, "C*": 4}, "sunlight_absorbed_by_an_opaque_piece_percent": 40, "daylight_through_a_10_nm_film_percent": 20, "width_of_hyperbolic_range_eV": 0.0, "absorption_of_a_small_sphere_in_water_um2_per_um3": {"400 to 700 nm": 14, "700 to 1350 nm": 4.2}, "mean_interband_ε2_from_800_to_2500_nm": 44}, "structure": {"cell": {"a": 10.383, "c": 3.179}, "sites": [["Zr", "4g", 0.1762, 0.6762, 0], ["Ti", "2c", 0, 0.5, 0.5], ["Ti", "8j", 0.0628, 0.2092, 0.5], ["Ni", "4g", 0.3747, 0.8747, 0], ["Al", "2a", 0, 0, 0]], "relaxed_in": "r²SCAN", "starting_structure": "a calculated one from the Alexandria database"}, "ground_state": {"method": "r²SCAN", "program": "dft", "energy_above_hull_meV_per_atom": 72, "magnetic_order": "none"}, "notes_on_the_results": {"notes": ["The free electrons' plasma energy is 2.91 eV (1.6 across c and 4.5 along c). The plasmon is given for light polarised along c, where the crystal conducts best. That polarisation's ε₁ first rises through zero at 1.73 eV, but with an ε₂ of 24 that is too damped to count as a plasmon. The lowest zero that is sharp, or has little loss, is the plasmon at 15.94 eV.", "For light polarised along c, the ε₂ of the transitions between bands is already over 1 at 0.3 eV, the lowest energy that is looked at, so no onset is given. A clear window, in which it stays under 1 just above the plasmon, is looked for only where the plasmon lies under 5 eV.", "The absorption of a small sphere of it in water has no strong, clear peak between 0.5 and 5 eV, but rises to 75 μm² per μm³ by 5 eV. The sphere's plasmon needs ε₁ near −3.5 and a small ε₂.", "From 0.3 eV, the lowest energy that is looked at, to 1.73 eV, ε₁ is negative for one polarisation and positive for another, and that is the widest of several such stretches. But to count as hyperbolic it has to be larger in size than ε₂ in both, and no such range is 0.05 eV wide. Within that stretch it comes nearest at 0.52 eV, where ε is 31 + 62i across c and −51 + 82i along c."]}, "run_times": {"this_property": ["r²SCAN single point with independent-particle optics (20 atoms, 162 k-points, 320 bands, k·p interpolation between the k-points): 9.4 min on 4 vCPUs (Intel Xeon)."]}}